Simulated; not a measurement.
{"formula": "LaSnSb2", "space_group": "C222_1", "property": "Bader charges", "method": {"name": "r²SCAN+rVV10, with Bader's analysis of the density", "program": "our DFT code", "known_error": "In our tests on over 100 crystals, our DFT code's and VASP's mean charges of an element differed by 0.01 e in the median, and by about 0.3 e at most, in perchlorates, where our DFT code's match a calculation with all the electrons."}, "notes": ["Sites are numbered by element in the order of the structure's list, and are given only where an element's atoms differ by 0.05 e or more.", "A Bader charge is not an oxidation state: in a salt it's usually smaller, and in an alloy it also counts how the atoms share the space.", "Our own script averages the atoms' charges, and gives any maximum of the density on a bond between two like atoms of a non-metal or metalloid to those atoms.", "Electrons between the atoms, as in an electride, count as an atom's unless the density has a maximum there.", "The values leave out spin–orbit coupling."], "structure": {"cell": {"a": 4.52, "b": 23.266, "c": 4.522}, "sites": [["La", "4b", 0, 0.1422, 0.25], ["Sn", "4a", 0.2125, 0, 0], ["Sb", "4b", 0, 0.395, 0.25], ["Sb", "4b", 0, 0.75, 0.25]], "relaxed_in": "r²SCAN+rVV10", "starting_structure": "a calculated one, made by putting other elements into a structure from the Materials Project or the Crystallography Open Database and relaxing it with the learned potential PET-OMat"}, "values": {"mean_charges_e": {"La": 1.49, "Sn": -0.01, "Sb": -0.74}, "charges_of_unlike_sites_e": {"Sb1": -0.87, "Sb2": -0.61}, "mean_basin_volumes_Å3": {"La": 23.3, "Sn": 28.1, "Sb": 33.8}}, "ground_state": {"method": "r²SCAN+rVV10", "program": "our DFT code", "energy_above_hull_meV_per_atom": 66, "magnetic_order": "none"}, "run_times": {"this_property": ["Our DFT code, r²SCAN+rVV10 single point with Bader charges (8 atoms, 432 k-points): 19 s on 16 vCPUs (AMD EPYC)."]}}